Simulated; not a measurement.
{"formula": "KCoRuP2", "space_group": "I-4m2", "property": "band gap", "method": {"name": "HSE06, without phonons or spin–orbit coupling", "program": "dft", "known_error": "In our tests HSE06 closed several narrow gaps, of up to 0.3 eV, and an optical one of 0.75 eV. A zero can also be false where the real crystal has a lower symmetry."}, "structure": {"cell": {"a": 3.812, "c": 13.086}, "sites": [["K", "2a", 0, 0, 0], ["Co", "2c", 0, 0.5, 0.25], ["Ru", "2d", 0, 0.5, 0.75], ["P", "4e", 0, 0, 0.3415]], "relaxed_in": "r²SCAN", "starting_structure": "a calculated one from the Alexandria database"}, "values": {"band_gap_eV": 0.0}, "ground_state": {"method": "r²SCAN", "program": "dft", "energy_above_hull_meV_per_atom": 0, "band_gap_eV": 0.0, "magnetic_order": "none"}, "run_times": {"this_property": ["HSE06 single point with band energies (5 atoms, 147 k-points, bands at 3 k-points): 7 s on 16 vCPUs (AMD EPYC)."]}}